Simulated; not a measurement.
{"formula": "Ca2Hf3O8", "space_group": "C2/m", "property": "electric field gradients and quadrupole couplings", "method": {"name": "r²SCAN", "program": "dft", "known_error": "In our tests on 74 crystals, 83 quadrupole couplings of various elements lay typically 10% from the measured ones, and within 25% four times in five, though small ones can be far off."}, "notes": ["The gradients are for atoms at rest. Vzz is the tensor's principal value of largest size. A coupling is the size of eQVzz/h, for the isotope's tabulated quadrupole moment Q (Stone, IAEA, INDC(NDS)-0833, 2021). A site's number counts its element's sites in the structure's order.", "Spin–orbit coupling is left out, which can move the gradients at and beside Hf. In our tests it moved some heavy elements' by next to nothing, and Bi's in Bi₂Se₃ by over half.", "The remaining notes are on the crystal's structure and ground state.", "The gap in r²SCAN is typically 20 to 30% too narrow, by our tests."], "caution": "The crystal's structure or ground state is in some doubt; see the notes after the results.", "values": {"sites": {"Ca": {"Vzz_1e21_V_per_m2": -1.44, "asymmetry": 0.51, "isotope": "43Ca", "quadrupole_coupling_size_MHz": 1.42, "highest_NQR_line_MHz": 0.296}, "Hf1": {"Vzz_1e21_V_per_m2": -20.5, "asymmetry": 0.57, "isotope": "177Hf", "quadrupole_coupling_size_MHz": 1673, "highest_NQR_line_MHz": 346}, "Hf2": {"Vzz_1e21_V_per_m2": 20.1, "asymmetry": 0.01, "isotope": "177Hf", "quadrupole_coupling_size_MHz": 1636, "highest_NQR_line_MHz": 351}, "O1": {"Vzz_1e21_V_per_m2": 1.81, "asymmetry": 0.54, "Vzz_axis": "along b", "isotope": "17O", "quadrupole_coupling_size_MHz": 1.12, "highest_NQR_line_MHz": 0.321}, "O2": {"Vzz_1e21_V_per_m2": -0.61, "asymmetry": 0.63, "Vzz_axis": "at 59° to its shortest bond (to Hf)", "isotope": "17O", "quadrupole_coupling_size_MHz": 0.379, "highest_NQR_line_MHz": 0.106}, "O3": {"Vzz_1e21_V_per_m2": -1.04, "asymmetry": 0.18, "Vzz_axis": "along b", "isotope": "17O", "quadrupole_coupling_size_MHz": 0.646, "highest_NQR_line_MHz": 0.193}}}, "structure": {"cell": {"a": 11.298, "b": 6.449, "c": 5.379, "beta": 110.98}, "sites": [["Ca", "4i", 0.2796, 0, 0.8479], ["Hf", "2a", 0, 0, 0], ["Hf", "4h", 0, 0.2639, 0.5], ["O", "4i", 0.1012, 0, 0.4127], ["O", "4i", 0.396, 0, 0.5654], ["O", "8j", 0.1099, 0.2192, 0.8969]], "relaxed_in": "r²SCAN", "starting_structure": "a calculated one, made by putting other elements into a structure from the Materials Project or the Crystallography Open Database and relaxing it with the learned potential PET-OMat"}, "ground_state": {"method": "r²SCAN", "program": "dft", "energy_above_hull_meV_per_atom": 62, "magnetic_order": "none"}, "notes_on_the_results": {"notes": ["By Löwdin's projections, O1's p orbital along the axis of Vzz holds 1.66 electrons, and the two across it 1.69 each on average; O2's p orbital along the axis of Vzz holds 1.67 electrons, and the two across it 1.66 each on average; O3's p orbital along the axis of Vzz holds 1.69 electrons, and the two across it 1.67 each on average. These counts move charge from anions to cations, so they compare only between sites with like neighbours, and to about 0.03 electron. In our tests an imbalance of under 0.2 electron followed the gradient poorly.", "The remaining notes are on the crystal's structure and ground state.", "Learned potentials relaxed some other structures of this formula and put them higher, and DFT didn't calculate them, so one may still be lower."]}, "run_times": {"this_property": ["r²SCAN single point with electric field gradients (13 atoms, 216 k-points): 12 s on 4 vCPUs (AMD EPYC).", "r²SCAN single point (13 atoms, 216 k-points): 20 s on 4 vCPUs (AMD EPYC).", "Together these used 2.1 vCPU-minutes."]}}